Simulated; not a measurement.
{"formula": "Cu14Sc14O37", "space_group": "P1", "property": "magnetic ground state among collinear orders", "method": {"name": "r²SCAN", "program": "dft", "known_error": "On oxides and halides that come out as metals without a U in our tests, it told rightly whether a magnet has a net moment or is an antiferromagnet in 25 of 44, and gave moments to 32 of 38 that have no magnetic order. Its competing phases and elements may have used any of our builds. Put on one zero, their energies agreed within 0.13 meV per atom in nine of ten, but about one magnetic run in fifty ended in another state."}, "notes": ["The moments are spins alone, and a site's is that within a sphere whose radius is about 0.4 of its atom's shortest bond.", "A label such as Cu26 counts that element's sites, in the structure's order.", "The polarisation is averaged over about 0.1 eV, and is negative since it favours the spin of the negative moments.", "Without a U, r²SCAN can turn an insulating oxide or halide with moments into a metal.", "r²SCAN can give a metal moments that are too large, or that the real one lacks, and can choose the wrong order."], "caution": "Some of these results are doubtful; see the notes after them.", "structure": {"cell": {"a": 5.921, "b": 6.729, "c": 39.186, "alpha": 88.2, "beta": 86.64, "gamma": 73.57}, "sites": [["Cu", "1a", 0, 0, 0], ["Cu", "1a", 0, 0.4999, 0], ["Cu", "1a", 0.089, 0.6968, 0.0728], ["Cu", "1a", 0.09, 0.1978, 0.0727], ["Cu", "1a", 0.1811, 0.8959, 0.1454], ["Cu", "1a", 0.1853, 0.3913, 0.1467], ["Cu", "1a", 0.2394, 0.1291, 0.215], ["Cu", "1a", 0.2387, 0.6068, 0.2176], ["Cu", "1a", 0.2638, 0.3436, 0.2873], ["Cu", "1a", 0.2663, 0.8434, 0.2883], ["Cu", "1a", 0.3432, 0.0729, 0.3534], ["Cu", "1a", 0.3435, 0.5715, 0.3533], ["Cu", "1a", 0.4556, 0.2769, 0.4334], ["Cu", "1a", 0.4558, 0.7771, 0.4333], ["Cu", "1a", 0.5096, 0.0014, 0.4994], ["Cu", "1a", 0.5096, 0.5015, 0.4994], ["Cu", "1a", 0.563, 0.2259, 0.5664], ["Cu", "1a", 0.5631, 0.7258, 0.5665], ["Cu", "1a", 0.6384, 0.4437, 0.6427], ["Cu", "1a", 0.6384, 0.9429, 0.6431], ["Cu", "1a", 0.6763, 0.1688, 0.7139], ["Cu", "1a", 0.6772, 0.6743, 0.7129], ["Cu", "1a", 0.7389, 0.3883, 0.7767], ["Cu", "1a", 0.7468, 0.8811, 0.7847], ["Cu", "1a", 0.8166, 0.6084, 0.8541], ["Cu", "1a", 0.8189, 0.1028, 0.8552], ["Cu", "1a", 0.9101, 0.8021, 0.9274], ["Cu", "1a", 0.9109, 0.3032, 0.9273], ["Sc", "1a", 0.0227, 0.1299, 0.4617], ["Sc", "1a", 0.0227, 0.6301, 0.4616], ["Sc", "1a", 0.11, 0.0822, 0.6061], ["Sc", "1a", 0.1103, 0.5819, 0.6061], ["Sc", "1a", 0.1621, 0.3056, 0.6765], ["Sc", "1a", 0.1628, 0.8061, 0.6765], ["Sc", "1a", 0.1729, 0.5368, 0.7489], ["Sc", "1a", 0.1784, 0.035, 0.7493], ["Sc", "1a", 0.2472, 0.7561, 0.8211], ["Sc", "1a", 0.2977, 0.2401, 0.8187], ["Sc", "1a", 0.321, 0.9649, 0.8934], ["Sc", "1a", 0.4106, 0.4404, 0.8897], ["Sc", "1a", 0.412, 0.1636, 0.9655], ["Sc", "1a", 0.4988, 0.6386, 0.9621], ["Sc", "1a", 0.5011, 0.3613, 0.0378], ["Sc", "1a", 0.5881, 0.5594, 0.1102], ["Sc", "1a", 0.5881, 0.8363, 0.0345], ["Sc", "1a", 0.6791, 0.0351, 0.1065], ["Sc", "1a", 0.7028, 0.7582, 0.1803], ["Sc", "1a", 0.7507, 0.4818, 0.2509], ["Sc", "1a", 0.7526, 0.245, 0.1787], ["Sc", "1a", 0.758, 0.9805, 0.251], ["Sc", "1a", 0.7663, 0.2181, 0.3232], ["Sc", "1a", 0.7677, 0.7177, 0.3233], ["Sc", "1a", 0.9004, 0.4229, 0.3925], ["Sc", "1a", 0.9011, 0.9231, 0.3924], ["Sc", "1a", 0.9954, 0.3734, 0.5367], ["Sc", "1a", 0.9955, 0.8732, 0.5368], ["O", "1a", 0.0228, 0.1486, 0.3627], ["O", "1a", 0.0233, 0.6478, 0.3626], ["O", "1a", 0.0413, 0.2379, 0.9821], ["O", "1a", 0.0487, 0.9596, 0.0907], ["O", "1a", 0.0648, 0.3082, 0.7782], ["O", "1a", 0.0755, 0.8057, 0.776], ["O", "1a", 0.1293, 0.4355, 0.0545], ["O", "1a", 0.1305, 0.3587, 0.4312], ["O", "1a", 0.1306, 0.8588, 0.4313], ["O", "1a", 0.1362, 0.044, 0.8467], ["O", "1a", 0.145, 0.5111, 0.8493], ["O", "1a", 0.1478, 0.1489, 0.1671], ["O", "1a", 0.1838, 0.0811, 0.5108], ["O", "1a", 0.1838, 0.5812, 0.5107], ["O", "1a", 0.2197, 0.6313, 0.1279], ["O", "1a", 0.2306, 0.2511, 0.9186], ["O", "1a", 0.2391, 0.7039, 0.9216], ["O", "1a", 0.2446, 0.3036, 0.5781], ["O", "1a", 0.2446, 0.8037, 0.5782], ["O", "1a", 0.3189, 0.449, 0.9914], ["O", "1a", 0.3223, 0.0216, 0.649], ["O", "1a", 0.3226, 0.5211, 0.6489], ["O", "1a", 0.3289, 0.9018, 0.9943], ["O", "1a", 0.3524, 0.2498, 0.7203], ["O", "1a", 0.3547, 0.7505, 0.7196], ["O", "1a", 0.3655, 0.3207, 0.3354], ["O", "1a", 0.3657, 0.8203, 0.336], ["O", "1a", 0.4071, 0.6462, 0.0643], ["O", "1a", 0.4166, 0.964, 0.7909], ["O", "1a", 0.4186, 0.0995, 0.0671], ["O", "1a", 0.4205, 0.4684, 0.7899], ["O", "1a", 0.4207, 0.0317, 0.455], ["O", "1a", 0.4207, 0.5317, 0.4549], ["O", "1a", 0.4916, 0.703, 0.8608], ["O", "1a", 0.5004, 0.1591, 0.8614], ["O", "1a", 0.5001, 0.8413, 0.1382], ["O", "1a", 0.5116, 0.2952, 0.1391], ["O", "1a", 0.5536, 0.5335, 0.2069], ["O", "1a", 0.5598, 0.0433, 0.2081], ["O", "1a", 0.5815, 0.9005, 0.9329], ["O", "1a", 0.584, 0.2664, 0.2758], ["O", "1a", 0.5852, 0.769, 0.2756], ["O", "1a", 0.5927, 0.3538, 0.9357], ["O", "1a", 0.5966, 0.4718, 0.5438], ["O", "1a", 0.5966, 0.9715, 0.5439], ["O", "1a", 0.6657, 0.4883, 0.354], ["O", "1a", 0.6662, 0.9885, 0.3541], ["O", "1a", 0.671, 0.0982, 0.0057], ["O", "1a", 0.681, 0.551, 0.0086], ["O", "1a", 0.7611, 0.2959, 0.0783], ["O", "1a", 0.7631, 0.1277, 0.7609], ["O", "1a", 0.7692, 0.6379, 0.7596], ["O", "1a", 0.7697, 0.7487, 0.0814], ["O", "1a", 0.7732, 0.1994, 0.4218], ["O", "1a", 0.7733, 0.6996, 0.4218], ["O", "1a", 0.7814, 0.3673, 0.8723], ["O", "1a", 0.8362, 0.4217, 0.4879], ["O", "1a", 0.8362, 0.9217, 0.488], ["O", "1a", 0.8498, 0.8509, 0.8342], ["O", "1a", 0.8554, 0.488, 0.151], ["O", "1a", 0.8622, 0.9564, 0.154], ["O", "1a", 0.8704, 0.5644, 0.9455], ["O", "1a", 0.889, 0.1444, 0.5665], ["O", "1a", 0.8891, 0.6443, 0.5665], ["O", "1a", 0.9207, 0.6918, 0.2241], ["O", "1a", 0.9237, 0.196, 0.2271], ["O", "1a", 0.9392, 0.4274, 0.2955], ["O", "1a", 0.942, 0.9258, 0.2958], ["O", "1a", 0.9516, 0.0403, 0.9096], ["O", "1a", 0.9521, 0.8665, 0.6337], ["O", "1a", 0.9525, 0.366, 0.6337], ["O", "1a", 0.9584, 0.7621, 0.0179], ["O", "1a", 0.9946, 0.0937, 0.701], ["O", "1a", 0.9961, 0.5933, 0.7004]], "relaxed_in": "r²SCAN", "starting_structure": "a calculated one from the Materials Project"}, "values": {"magnetic_order": "ferrimagnetic", "kind_of_order_is_decided_in_this_method": false, "net_moment_μB_per_formula_unit": 0.01, "magnetisation_T": 0.0, "site_moments_μB": {"Cu26": -0.09, "Cu25": -0.06, "Cu11": -0.3, "Cu12": 0.24, "Cu7": -0.34, "Cu21": -0.39, "Cu22": 0.4, "Cu17": -0.49, "Cu18": 0.49, "Cu13": 0.49, "Cu14": -0.49, "Cu23": -0.25, "Cu24": 0.48, "Cu9": -0.31, "Cu10": 0.29, "Cu6": 0.14, "Cu5": 0.19, "O73": -0.04, "O74": 0.04, "O51": -0.2, "O52": 0.23, "O63": -0.05, "O64": 0.05, "O12": -0.09, "O15": 0.05, "O54": 0.05, "O55": -0.05, "O66": -0.03, "O24": -0.03, "O25": 0.03, "O6": 0.05, "O41": -0.03, "O18": -0.05, "O19": 0.05, "O26": -0.16, "O27": 0.16, "O8": 0.05, "O9": -0.05, "O29": 0.05}, "spin_polarisation_at_fermi_level_percent": -17, "list_of_orders": [{"order": "spins opposed in all of the Cu–Cu pairs at 3.12 Å, none of the bridged Cu–Cu pairs at 3.36 Å, none of the other Cu–Cu pairs at 3.37 Å, none of the Cu–Cu pairs at 3.39 Å and none at 3.64 Å", "energy_meV_per_magnetic_atom": -0.3}, {"order": "spins opposed in all of the Cu–Cu pairs at 3.12 Å, none of the bridged Cu–Cu pairs at 3.36 Å, none of the other Cu–Cu pairs at 3.37 Å, none of the Cu–Cu pairs at 3.39 Å and all at 3.64 Å", "energy_meV_per_magnetic_atom": 0}, {"order": "spins opposed in all of the Cu–Cu pairs at 3.12 Å, none of the bridged Cu–Cu pairs at 3.36 Å, 2/3 of the other Cu–Cu pairs at 3.37 Å, none of the Cu–Cu pairs at 3.39 Å and all at 3.64 Å", "energy_meV_per_magnetic_atom": 0.3}]}, "ground_state": {"method": "r²SCAN", "program": "dft", "energy_above_hull_meV_per_atom": 79}, "notes_on_the_results": {"notes": ["By their coarse meshes of k-points, the list's energies can be several meV off.", "The crystal's relaxation began in space group Cm with 65 atoms in the primitive cell, and didn't keep that symmetry.", "The magnetic order is undecided, since the lowest states are too close to rank with confidence. One of them has a net moment of 1.6 μB per formula unit, and the values are for another. Spins are parallel out to 3.00 Å, and opposed in all of the Cu22–Cu23 pairs at 3.08 Å and in none of the Cu11–Cu9 pairs at 3.10 Å. That leaves out the Cu atoms with smaller moments.", "This is the lowest state found from 32 collinear starts. The list's distances and energies, per magnetic atom, are from rougher runs with fewer k-points, on one structure from earlier in the search, far from the final one. The order that ends lowest has half of Cu–Cu at 3.12 Å, all of bridged Cu–Cu at 3.36 Å, all of other Cu–Cu at 3.37 Å and half of Cu–Cu at 3.64 Å opposed. With the two compared states relaxed and with the full k-points, this state lies 272 meV per magnetic atom below parallel spins. The list leaves out further states, from +0.4 up. The atoms that count as magnetic here are 3/7 of the Cu.", "This order ends lower than any in the list, after a relaxation that shifts atoms by up to 0.81 Å.", "This order's structure is far from that of the state with which it's compared, and no relaxation from it ended with parallel spins, so their difference needn't be a coupling of the spins."]}}